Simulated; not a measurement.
{"formula": "CuAuAl2O4", "space_group": "P-6m2", "property": "electronic permittivity and Born charges", "method": {"name": "HSE06 perturbation theory, with the ions held, on the structure from r²SCAN", "program": "dft", "known_error": "In our tests of HSE06 on 19 crystals without moments, the electronic permittivity was typically 2% from the measured one, and at worst 35% too low."}, "notes": ["The indices and the reflectance, at normal incidence, hold well below the gap and above the vibrations, and the polarisability is by Clausius and Mossotti's relation. A single permittivity is a mean over directions, and the single index and the reflectance follow from the mean electronic permittivity. The principal indices are listed lowest first, and the birefringence is their spread.", "Tensors have x along a and y in the plane of a and b, and a Born tensor is that of the atom at its site's listed position, with a row for each direction of the field. An element's sites are numbered in the structure's order.", "The structure's stability wasn't tested in HSE06.", "The values leave out spin–orbit coupling.", "The remaining notes are on the crystal's structure and ground state.", "r²SCAN binds monovalent Cu in oxides too weakly against divalent Cu and the metal, by about 0.1 eV for each Cu atom in our test against measurement. So it makes Cu₂O unstable against CuO and Cu, though the real one is stable.", "r²SCAN puts Cu's and Ag's filled d levels too high, so such a compound's gap is typically 0.8 to 1.5 eV too narrow, and can close."], "caution": "Some of these results are doubtful; see the notes after them.", "values": {"electronic_permittivity": 5.81, "refractive_index": 2.41, "principal_refractive_indices": [2.098, 2.552, 2.552], "birefringence": 0.454, "reflectance_below_the_gap": 0.171, "electronic_polarisability_Å3_per_formula_unit": 12.4, "electronic_permittivity_tensor": [[6.51, 0, 0], [0, 6.51, 0], [0, 0, 4.4]], "born_charges_e": [{"site": "Cu", "mean": 1.07, "tensor": [[0.78, 0, 0], [0, 0.78, 0], [0, 0, 1.65]]}, {"site": "Au", "mean": 1.2, "tensor": [[0.93, 0, 0], [0, 0.93, 0], [0, 0, 1.75]]}, {"site": "Al", "mean": 3.1, "tensor": [[3.12, 0, 0], [0, 3.12, 0], [0, 0, 3.07]]}, {"site": "O1", "mean": -2.12, "tensor": [[-1.97, 0, 0], [0, -1.97, 0], [0, 0, -2.43]]}, {"site": "O2", "mean": -2.12, "tensor": [[-2.01, 0, 0], [0, -2.01, 0], [0, 0, -2.34]]}]}, "structure": {"cell": {"a": 2.875, "c": 11.766}, "sites": [["Cu", "1a", 0, 0, 0], ["Au", "1d", "1/3", "2/3", 0.5], ["Al", "2i", "2/3", "1/3", 0.2394], ["O", "2g", 0, 0, 0.158], ["O", "2h", "1/3", "2/3", 0.3198]], "relaxed_in": "r²SCAN", "starting_structure": "a calculated one from the Open Quantum Materials Database"}, "ground_state": {"method": "r²SCAN", "program": "dft", "energy_above_hull_meV_per_atom": 77, "magnetic_order": "none"}, "notes_on_the_results": {"notes": ["Where the gap without exact exchange is narrow or closed, as it is here, HSE06's electronic permittivity can be far off."]}, "run_times": {"this_property": ["HSE06 single point (8 atoms, 72 k-points): 7 s on 16 vCPUs (AMD EPYC).", "HSE06 DFPT permittivity and Born charges with their ground state (8 atoms, 72 k-points, 784-point k-mesh for the field's response in a reduced basis, 1,024-point k-mesh for the sum of the electric susceptibility, 16-point k-mesh for the exact exchange in that response): 4.5 min on 32 vCPUs (Intel Xeon).", "Together these used 2.4 vCPU-hours."]}}